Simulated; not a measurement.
{"formula": "Zr3Ti2", "space_group": "C2/c", "property": "plasma frequency and Fermi velocity", "method": {"name": "r²SCAN", "program": "The DFT code and BoltzTraP2 26.3.1", "known_error": "In our tests on 28 metals, its plasma frequencies missed the measured ones by 13% in the median and were mostly too high, most of all in the magnets Fe and FeSn, at 1.7 and 2.6 times the measured."}, "notes": ["BoltzTraP2 interpolated the bands from 5969 irreducible k-points. The sums over the Fermi surface are at 300 K, without spin–orbit coupling. The plasma frequency is Drude's, unscreened. All electrons are taken to have one mean free path λ, which isn't calculated. Correlations that make electrons heavier are left out."], "values": {"plasma_frequency_eV": 2.44, "rms_fermi_velocity_1e5_m_per_s": 2.38, "resistivity_times_mean_free_path_1e-16_ohm_m2": 21.8, "lowest_plasma_frequency_eV": 2.28, "highest_plasma_frequency_eV": 2.68, "resistivity_times_mean_free_path_along_best_axis_1e-16_ohm_m2": 18.2, "resistivity_times_mean_free_path_along_worst_axis_1e-16_ohm_m2": 24.5}, "structure": {"cell": {"a": 10.365, "b": 5.416, "c": 7.952, "beta": 109.59}, "sites": [["Zr", "4e", 0, 0.2029, 0.25], ["Zr", "8f", 0.1861, 0.1655, 0.6452], ["Ti", "8f", 0.1076, 0.343, 0.9586]], "relaxed_in": "r²SCAN", "starting_structure": "a calculated one from the Alexandria database"}, "ground_state": {"method": "r²SCAN", "program": "dft", "energy_above_hull_meV_per_atom": 56, "magnetic_order": "none"}, "notes_on_the_results": {"notes": ["The plasma frequency is 2.68 eV at 16° from [101], 2.33 along [10−1] and 2.28 along b, with a root mean square of 2.44. On their own k-mesh, these sums have 0.84 states per eV and atom at the Fermi level.", "The resistivity times λ is 18.2 × 10⁻¹⁶ Ω m² at 19° from the normal to the ab plane, 23.9 at 19° from a and 24.5 along b, with a harmonic mean of 21.8."]}, "run_times": {"this_property": ["r²SCAN single point with band energies, 13 runs (10 atoms, 240 k-points): from 14 s (bands at 277 k-points) to 48 s (bands at 1,493 k-points) on 16 vCPUs (AMD EPYC), summing to 5.9 min.", "BoltzTraP2, band interpolation and Boltzmann transport, 4 runs (10 atoms, 9 bands): from 4 s (277 irreducible k-points) to 27 s (2,235 irreducible k-points) on 4 vCPUs (AMD EPYC), summing to 41 s.", "BoltzTraP2, band interpolation and Boltzmann transport (10 atoms, 9 bands, 5,969 irreducible k-points): 85 s on 32 vCPUs (Intel Xeon).", "Together these used 2.4 vCPU-hours."]}}